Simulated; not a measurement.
{"material": "amorphous Sc₀.₇Al₀.₃O₁.₅ on GaN", "family": "amorphous insulators on GaN and silicon carbide", "design": {"channel": "GaN", "host": "Sc", "guest": "Al", "share": 0.3, "nitrogen": 0}, "what": "one periodic stack of amorphous Sc₀.₇Al₀.₃O₁.₅ and GaN(0001), with two interfaces", "formula": "Al14Ga120Sc32H18N120O78", "method": "Quenched from the melt with the learned potential PET-MAD, and partly relaxed in r²SCAN with the channel's inner planes held. The barriers use this stack's line-up, HSE06 edges for the channel, and dielectric-dependent PBE0 edges for the vibrating glass. The channel is two mirrored halves, whose backs are capped with hydrogen and face each other across a gap.", "check_against_measurements": {"summary": "Barriers for holes were compared with 18 photoemission values from three groups, mostly of simple oxides on GaN. A change of insulator within one group's values was 0.63 eV off, against 1.03 eV for predicting no change, but among the metal oxides alone it was hardly better than predicting no change. Barriers for electrons failed the same check (1.6 eV off, no better than no change), and oxynitrides, the interface's own dipole and the other properties are unchecked.", "properties": {"barrier for holes": {"bar": "missed, with an error in a change of 0.63 eV, where 0.5 was allowed and predicting no change gives 1.03", "least_change_taken_as_resolved": "0.65 eV"}}, "failed": {"barrier for electrons": "an error in a change of 1.63 eV, against a bar of 0.50 and 1.60 for predicting no change"}}, "known_limit": "Against 12 measured cases on GaN and SiC, ten of this method's conduction edges were within about 0.8 eV, as often high as low. MgO's was about 3 eV too low, and that of an oxide of Al and Ti 1.5 eV too high. So a change in the barrier for electrons between insulators was no better than predicting none.", "caveats": ["By our own rule, a cell is partly crystallised if its cations' strongest Bragg peak is over half a perfect crystal's. Glassy ones have 0.15 to 0.4 of it, and some lie between.", "The hybrid's gaps of these glasses can miss those of real films by about 2 eV either way. Silica's is 9.9 eV against a measured 8.9 (Afanas'ev and Stesmans, 2000), and MgO's barriers on GaN are 2.3 eV for holes and 0.1 for electrons, against a measured 1.2 and 2.8 (Supardan and colleagues, 2019)."], "quench_ps": 13.8, "partly_crystallised": false, "strongest_bragg_peak_of_the_cations": 0.294, "barriers_ev": {"electrons": 1.934, "holes": 1.21}, "r2scan_gap_at_one_k_point_ev": 2.42, "largest_force_left_ev_angstrom": 0.103, "structure_from_learned_potential": {"lattice_angstrom": [[9.567, 5.524, 0.0], [-9.567, 5.524, 0.0], [0.0, 0.0, 46.511]], "sites_fractional": [["Ga", 0.001, 0.4991, 0.6029], ["Ga", 0.1701, 0.8355, 0.6031], ["Ga", 0.008, 0.0067, 0.6037], ["Ga", 0.1705, 0.3348, 0.6013], ["Ga", 0.3361, 0.6703, 0.6007], ["Ga", 0.3407, 0.1683, 0.6046], ["Ga", 0.4994, 0.5004, 0.6016], ["Ga", 0.6715, 0.8298, 0.6039], ["Ga", 0.5032, 0.9994, 0.6019], ["Ga", 0.6698, 0.3319, 0.6039], ["Ga", 0.8353, 0.664, 0.6035], ["Ga", 0.8317, 0.1598, 0.6038], ["N", 0.1667, 0.6674, 0.5891], ["N", 0.3357, 0.0002, 0.589], ["N", 0.1758, 0.1703, 0.589], ["N", 0.3341, 0.5021, 0.588], ["N", 0.507, 0.8342, 0.5891], ["N", 0.504, 0.3349, 0.59], ["N", 0.6695, 0.6648, 0.5892], ["N", 0.8375, 0.9979, 0.5897], ["N", 0.6701, 0.1653, 0.589], ["N", 0.8338, 0.4981, 0.5891], ["N", 0.0018, 0.8351, 0.5907], ["N", 0.999, 0.3293, 0.59], ["Ga", 0.1661, 0.6668, 0.5472], ["Ga", 0.3335, 0.0003, 0.5474], ["Ga", 0.1683, 0.1669, 0.5474], ["Ga", 0.3334, 0.5001, 0.5466], ["Ga", 0.5016, 0.8339, 0.5472], ["Ga", 0.5004, 0.3329, 0.5478], ["Ga", 0.6674, 0.6668, 0.5474], ["Ga", 0.8339, 0.9998, 0.5477], ["Ga", 0.6675, 0.1668, 0.5474], ["Ga", 0.8328, 0.4995, 0.5475], ["Ga", 0.0001, 0.8336, 0.548], ["Ga", 0.9993, 0.3325, 0.5476], ["N", 0.0, 0.5, 0.5336], ["N", 0.1667, 0.8333, 0.5336], ["N", 0.0, 0.0, 0.5336], ["N", 0.1667, 0.3333, 0.5336], ["N", 0.3333, 0.6667, 0.5336], ["N", 0.3333, 0.1667, 0.5336], ["N", 0.5, 0.5, 0.5336], ["N", 0.6667, 0.8333, 0.5336], ["N", 0.5, 0.0, 0.5336], ["N", 0.6667, 0.3333, 0.5336], ["N", 0.8333, 0.6667, 0.5336], ["N", 0.8333, 0.1667, 0.5336], ["Ga", 0.0, 0.5, 0.4916], ["Ga", 0.1667, 0.8333, 0.4916], ["Ga", 0.0, 0.0, 0.4916], ["Ga", 0.1667, 0.3333, 0.4916], ["Ga", 0.3333, 0.6667, 0.4916], ["Ga", 0.3333, 0.1667, 0.4916], ["Ga", 0.5, 0.5, 0.4916], ["Ga", 0.6667, 0.8333, 0.4916], ["Ga", 0.5, 0.0, 0.4916], ["Ga", 0.6667, 0.3333, 0.4916], ["Ga", 0.8333, 0.6667, 0.4916], ["Ga", 0.8333, 0.1667, 0.4916], ["N", 0.1667, 0.6667, 0.4778], ["N", 0.3333, 1.0, 0.4778], ["N", 0.1667, 0.1667, 0.4778], ["N", 0.3333, 0.5, 0.4778], ["N", 0.5, 0.8333, 0.4778], ["N", 0.5, 0.3333, 0.4778], ["N", 0.6667, 0.6667, 0.4778], ["N", 0.8333, 1.0, 0.4778], ["N", 0.6667, 0.1667, 0.4778], ["N", 0.8333, 0.5, 0.4778], ["N", 0.0, 0.8333, 0.4778], ["N", 1.0, 0.3333, 0.4778], ["Ga", 0.1667, 0.6667, 0.4357], ["Ga", 0.3333, 1.0, 0.4357], ["Ga", 0.1667, 0.1667, 0.4357], ["Ga", 0.3333, 0.5, 0.4357], ["Ga", 0.5, 0.8333, 0.4357], ["Ga", 0.5, 0.3333, 0.4357], ["Ga", 0.6667, 0.6667, 0.4357], ["Ga", 0.8333, 1.0, 0.4357], ["Ga", 0.6667, 0.1667, 0.4357], ["Ga", 0.8333, 0.5, 0.4357], ["Ga", 0.0, 0.8333, 0.4357], ["Ga", 1.0, 0.3333, 0.4357], ["N", 0.0, 0.5, 0.422], ["N", 0.1667, 0.8333, 0.422], ["N", 0.0, 0.0, 0.422], ["N", 0.1667, 0.3333, 0.422], ["N", 0.3333, 0.6667, 0.422], ["N", 0.3333, 0.1667, 0.422], ["N", 0.5, 0.5, 0.422], ["N", 0.6667, 0.8333, 0.422], ["N", 0.5, 0.0, 0.422], ["N", 0.6667, 0.3333, 0.422], ["N", 0.8333, 0.6667, 0.422], ["N", 0.8333, 0.1667, 0.422], ["Ga", 0.0, 0.5, 0.3799], ["Ga", 0.1667, 0.8333, 0.3799], ["Ga", 0.0, 0.0, 0.3799], ["Ga", 0.1667, 0.3333, 0.3799], ["Ga", 0.3333, 0.6667, 0.3799], ["Ga", 0.3333, 0.1667, 0.3799], ["Ga", 0.5, 0.5, 0.3799], ["Ga", 0.6667, 0.8333, 0.3799], ["Ga", 0.5, 0.0, 0.3799], ["Ga", 0.6667, 0.3333, 0.3799], ["Ga", 0.8333, 0.6667, 0.3799], ["Ga", 0.8333, 0.1667, 0.3799], ["N", 0.1667, 0.6667, 0.3661], ["N", 0.3333, 1.0, 0.3661], ["N", 0.1667, 0.1667, 0.3661], ["N", 0.3333, 0.5, 0.3661], ["N", 0.5, 0.8333, 0.3661], ["N", 0.5, 0.3333, 0.3661], ["N", 0.6667, 0.6667, 0.3661], ["N", 0.8333, 1.0, 0.3661], ["N", 0.6667, 0.1667, 0.3661], ["N", 0.8333, 0.5, 0.3661], ["N", 0.0, 0.8333, 0.3661], ["N", 1.0, 0.3333, 0.3661], ["H", 0.3333, 1.0, 0.3442], ["H", 0.1667, 0.1667, 0.3442], ["H", 0.3333, 0.5, 0.3442], ["H", 0.5, 0.8333, 0.3442], ["H", 0.6667, 0.6667, 0.3442], ["H", 0.6667, 0.1667, 0.3442], ["H", 0.8333, 0.5, 0.3442], ["H", 0.0, 0.8333, 0.3442], ["H", 1.0, 0.3333, 0.3442], ["Ga", 0.0018, 0.4979, 0.9998], ["Ga", 0.1677, 0.8313, 0.0], ["Ga", 0.0052, 0.0019, 0.0007], ["Ga", 0.1661, 0.3307, 0.0012], ["Ga", 0.3339, 0.6648, 0.9988], ["Ga", 0.3318, 0.1603, 0.9996], ["Ga", 0.5019, 0.5004, 0.9986], ["Ga", 0.6683, 0.8296, 0.0003], ["Ga", 0.4994, 0.9968, 0.9989], ["Ga", 0.668, 0.3331, 0.0067], ["Ga", 0.8343, 0.6673, 0.9977], ["Ga", 0.8383, 0.1695, 0.0016], ["N", 0.1674, 0.6644, 0.0137], ["N", 0.3351, 0.9971, 0.0144], ["N", 0.1715, 0.1678, 0.0148], ["N", 0.3353, 0.4991, 0.0135], ["N", 0.5015, 0.8319, 0.0131], ["N", 0.4992, 0.3313, 0.0129], ["N", 0.6673, 0.6638, 0.0139], ["N", 0.8335, 0.9986, 0.0139], ["N", 0.6662, 0.1643, 0.0136], ["N", 0.8355, 0.5006, 0.0134], ["N", 0.0006, 0.8313, 0.0133], ["N", 0.0021, 0.3346, 0.0154], ["Ga", 0.1674, 0.6666, 0.0555], ["Ga", 0.3335, 0.9994, 0.0558], ["Ga", 0.1673, 0.1669, 0.0561], ["Ga", 0.3338, 0.5004, 0.0554], ["Ga", 0.5, 0.8327, 0.0553], ["Ga", 0.4979, 0.3333, 0.0561], ["Ga", 0.6669, 0.6663, 0.0555], ["Ga", 0.8334, 0.9993, 0.0558], ["Ga", 0.6662, 0.1644, 0.0564], ["Ga", 0.8357, 0.5024, 0.0561], ["Ga", 0.0001, 0.8329, 0.0553], ["Ga", 0.0008, 0.334, 0.0564], ["N", 0.0, 0.5, 0.0696], ["N", 0.1667, 0.8333, 0.0696], ["N", 0.0, 0.0, 0.0696], ["N", 0.1667, 0.3333, 0.0696], ["N", 0.3333, 0.6667, 0.0696], ["N", 0.3333, 0.1667, 0.0696], ["N", 0.5, 0.5, 0.0696], ["N", 0.6667, 0.8333, 0.0696], ["N", 0.5, 0.0, 0.0696], ["N", 0.6667, 0.3333, 0.0696], ["N", 0.8333, 0.6667, 0.0696], ["N", 0.8333, 0.1667, 0.0696], ["Ga", 0.0, 0.5, 0.1117], ["Ga", 0.1667, 0.8333, 0.1117], ["Ga", 0.0, 0.0, 0.1117], ["Ga", 0.1667, 0.3333, 0.1117], ["Ga", 0.3333, 0.6667, 0.1117], ["Ga", 0.3333, 0.1667, 0.1117], ["Ga", 0.5, 0.5, 0.1117], ["Ga", 0.6667, 0.8333, 0.1117], ["Ga", 0.5, 0.0, 0.1117], ["Ga", 0.6667, 0.3333, 0.1117], ["Ga", 0.8333, 0.6667, 0.1117], ["Ga", 0.8333, 0.1667, 0.1117], ["N", 0.1667, 0.6667, 0.1254], ["N", 0.3333, 1.0, 0.1254], ["N", 0.1667, 0.1667, 0.1254], ["N", 0.3333, 0.5, 0.1254], ["N", 0.5, 0.8333, 0.1254], ["N", 0.5, 0.3333, 0.1254], ["N", 0.6667, 0.6667, 0.1254], ["N", 0.8333, 1.0, 0.1254], ["N", 0.6667, 0.1667, 0.1254], ["N", 0.8333, 0.5, 0.1254], ["N", 0.0, 0.8333, 0.1254], ["N", 1.0, 0.3333, 0.1254], ["Ga", 0.1667, 0.6667, 0.1675], ["Ga", 0.3333, 1.0, 0.1675], ["Ga", 0.1667, 0.1667, 0.1675], ["Ga", 0.3333, 0.5, 0.1675], ["Ga", 0.5, 0.8333, 0.1675], ["Ga", 0.5, 0.3333, 0.1675], ["Ga", 0.6667, 0.6667, 0.1675], ["Ga", 0.8333, 1.0, 0.1675], ["Ga", 0.6667, 0.1667, 0.1675], ["Ga", 0.8333, 0.5, 0.1675], ["Ga", 0.0, 0.8333, 0.1675], ["Ga", 1.0, 0.3333, 0.1675], ["N", 0.0, 0.5, 0.1813], ["N", 0.1667, 0.8333, 0.1813], ["N", 0.0, 0.0, 0.1813], ["N", 0.1667, 0.3333, 0.1813], ["N", 0.3333, 0.6667, 0.1813], ["N", 0.3333, 0.1667, 0.1813], ["N", 0.5, 0.5, 0.1813], ["N", 0.6667, 0.8333, 0.1813], ["N", 0.5, 0.0, 0.1813], ["N", 0.6667, 0.3333, 0.1813], ["N", 0.8333, 0.6667, 0.1813], ["N", 0.8333, 0.1667, 0.1813], ["Ga", 0.0, 0.5, 0.2234], ["Ga", 0.1667, 0.8333, 0.2234], ["Ga", 0.0, 0.0, 0.2234], ["Ga", 0.1667, 0.3333, 0.2234], ["Ga", 0.3333, 0.6667, 0.2234], ["Ga", 0.3333, 0.1667, 0.2234], ["Ga", 0.5, 0.5, 0.2234], ["Ga", 0.6667, 0.8333, 0.2234], ["Ga", 0.5, 0.0, 0.2234], ["Ga", 0.6667, 0.3333, 0.2234], ["Ga", 0.8333, 0.6667, 0.2234], ["Ga", 0.8333, 0.1667, 0.2234], ["N", 0.1667, 0.6667, 0.2371], ["N", 0.3333, 1.0, 0.2371], ["N", 0.1667, 0.1667, 0.2371], ["N", 0.3333, 0.5, 0.2371], ["N", 0.5, 0.8333, 0.2371], ["N", 0.5, 0.3333, 0.2371], ["N", 0.6667, 0.6667, 0.2371], ["N", 0.8333, 1.0, 0.2371], ["N", 0.6667, 0.1667, 0.2371], ["N", 0.8333, 0.5, 0.2371], ["N", 0.0, 0.8333, 0.2371], ["N", 1.0, 0.3333, 0.2371], ["H", 0.3333, 1.0, 0.2591], ["H", 0.1667, 0.1667, 0.2591], ["H", 0.3333, 0.5, 0.2591], ["H", 0.5, 0.8333, 0.2591], ["H", 0.6667, 0.6667, 0.2591], ["H", 0.6667, 0.1667, 0.2591], ["H", 0.8333, 0.5, 0.2591], ["H", 0.0, 0.8333, 0.2591], ["H", 1.0, 0.3333, 0.2591], ["O", 0.7208, 0.078, 0.8541], ["O", 0.1836, 0.1907, 0.6902], ["Sc", 0.9012, 0.6354, 0.8057], ["O", 0.8122, 0.4251, 0.8095], ["O", 0.0103, 0.2992, 0.6864], ["Sc", 0.5264, 0.6812, 0.724], ["Sc", 0.8482, 0.2567, 0.8313], ["O", 0.951, 0.2142, 0.9128], ["O", 0.1729, 0.6816, 0.6871], ["O", 0.9755, 0.9997, 0.7989], ["Sc", 0.1607, 0.6623, 0.9352], ["O", 0.2249, 0.664, 0.745], ["O", 0.8134, 0.6555, 0.9593], ["O", 0.2543, 0.3106, 0.9096], ["Sc", 0.2308, 0.3737, 0.7665], ["Sc", 0.1526, 0.4574, 0.8266], ["Al", 0.4552, 0.5977, 0.8737], ["Al", 0.0697, 0.2062, 0.6633], ["O", 0.6471, 0.9009, 0.8077], ["O", 0.055, 0.0607, 0.6419], ["O", 0.9817, 0.4942, 0.6419], ["O", 0.1561, 0.332, 0.9616], ["O", 0.9829, 0.9964, 0.909], ["O", 0.1691, 0.8458, 0.8489], ["O", 0.175, 0.8398, 0.6435], ["O", 0.1583, 0.6377, 0.8232], ["Al", 0.6528, 0.0618, 0.7141], ["O", 0.1644, 0.1864, 0.7498], ["Sc", 0.8495, 0.0461, 0.8813], ["O", 0.461, 0.2383, 0.7277], ["Sc", 0.7735, 0.8573, 0.7839], ["O", 0.4237, 0.8925, 0.8479], ["Sc", 0.9952, 0.6591, 0.6688], ["O", 0.01, 0.8402, 0.6889], ["Sc", 0.1622, 0.5345, 0.7127], ["O", 0.8266, 0.6457, 0.6433], ["Sc", 0.3368, 0.8272, 0.6652], ["O", 0.86, 0.1915, 0.9627], ["O", 0.6511, 0.195, 0.6913], ["Sc", 0.8749, 0.2979, 0.7643], ["O", 0.4784, 0.6379, 0.9113], ["Sc", 0.3757, 0.3352, 0.8319], ["O", 0.279, 0.4987, 0.8622], ["Sc", 0.7181, 0.6821, 0.8511], ["Al", 0.3302, 0.5191, 0.6547], ["Al", 0.2774, 0.8199, 0.8244], ["O", 0.2152, 0.1481, 0.839], ["O", 0.865, 0.4821, 0.6925], ["O", 0.3489, 0.8699, 0.7896], ["O", 0.5641, 0.4528, 0.6924], ["O", 0.7563, 0.3829, 0.7507], ["Sc", 0.6363, 0.3116, 0.7873], ["O", 0.4877, 0.9886, 0.9592], ["O", 0.6051, 0.9226, 0.6901], ["Sc", 0.0024, 0.1717, 0.7216], ["Sc", 0.0411, 0.6197, 0.8615], ["O", 0.7693, 0.6994, 0.8962], ["O", 0.8291, 0.1358, 0.6445], ["O", 0.7073, 0.7278, 0.7029], ["O", 0.3366, 0.6707, 0.6406], ["Al", 0.0353, 0.0629, 0.8347], ["O", 0.2683, 0.0253, 0.9114], ["O", 0.35, 0.8365, 0.9157], ["O", 0.4996, 0.5034, 0.9589], ["O", 0.0006, 0.1922, 0.8514], ["Sc", 0.3269, 0.4806, 0.9371], ["Sc", 0.6612, 0.6229, 0.6642], ["Al", 0.3892, 0.0572, 0.725], ["Sc", 0.5541, 0.9541, 0.7769], ["O", 0.6949, 0.8227, 0.6434], ["O", 0.3206, 0.1268, 0.9608], ["O", 0.4038, 0.4851, 0.7422], ["O", 0.5137, 0.0158, 0.738], ["O", 0.2898, 0.4222, 0.806], ["O", 0.6902, 0.1598, 0.7902], ["Sc", 0.1153, 0.3413, 0.886], ["Sc", 0.8515, 0.0245, 0.942], ["O", 0.9908, 0.4171, 0.8576], ["O", 0.4713, 0.2944, 0.8028], ["O", 0.3636, 0.1564, 0.6439], ["O", 0.0682, 0.366, 0.7423], ["O", 0.7556, 0.6914, 0.8041], ["Sc", 0.5163, 0.8363, 0.9331], ["Sc", 0.6749, 0.3748, 0.7122], ["O", 0.3647, 0.0166, 0.6873], ["O", 0.1863, 0.8285, 0.9606], ["O", 0.5819, 0.7614, 0.8584], ["O", 0.4956, 0.9931, 0.6416], ["Al", 0.0093, 0.3396, 0.9439], ["O", 0.5308, 0.5044, 0.8571], ["Sc", 0.8521, 0.329, 0.6657], ["O", 0.9037, 0.9145, 0.8556], ["Al", 0.5119, 0.1441, 0.6598], ["O", 0.3364, 0.6617, 0.9588], ["O", 0.0849, 0.7226, 0.8991], ["O", 0.9934, 0.3192, 0.7994], ["Al", 0.5905, 0.91, 0.8431], ["O", 0.1426, 0.4807, 0.9178], ["O", 0.008, 0.4898, 0.9604], ["Al", 0.745, 0.9704, 0.6652], ["Sc", 0.1789, 0.012, 0.6679], ["Sc", 0.3741, 0.343, 0.7107], ["O", 0.0157, 0.0291, 0.9623], ["O", 0.9177, 0.9198, 0.743], ["Al", 0.2114, 0.796, 0.7626], ["O", 0.4823, 0.5228, 0.641], ["O", 0.8913, 0.6516, 0.8489], ["O", 0.6626, 0.2934, 0.6426], ["O", 0.3413, 0.542, 0.6924], ["Al", 0.3311, 0.9803, 0.9443], ["Sc", 0.1747, 0.1282, 0.9313], ["Sc", 0.9664, 0.8295, 0.8892], ["O", 0.2372, 0.9507, 0.7441], ["Al", 0.8832, 0.865, 0.7066], ["O", 0.6764, 0.8308, 0.9598], ["Sc", 0.6732, 0.6575, 0.9359], ["Sc", 0.0905, 0.9865, 0.766], ["O", 0.6082, 0.8203, 0.7543], ["Sc", 0.2958, 0.9105, 0.8826], ["O", 0.8086, 0.1369, 0.7352], ["O", 0.0593, 0.7759, 0.7805], ["O", 0.8904, 0.0148, 0.6892], ["O", 0.6964, 0.955, 0.9115], ["O", 0.188, 0.357, 0.6415]]}, "structure_after_r2scan": {"lattice_angstrom": [[9.567, 5.524, 0.0], [-9.567, 5.524, 0.0], [0.0, 0.0, 46.511]], "sites_fractional": [["Ga", 0.9978, 0.501, 0.6033], ["Ga", 0.1664, 0.837, 0.6032], ["Ga", 0.0045, 0.008, 0.6037], ["Ga", 0.1674, 0.3361, 0.6013], ["Ga", 0.333, 0.6725, 0.6006], ["Ga", 0.3373, 0.1693, 0.6045], ["Ga", 0.4962, 0.5021, 0.6017], ["Ga", 0.6686, 0.8323, 0.6041], ["Ga", 0.5002, 0.0007, 0.6023], ["Ga", 0.6663, 0.3328, 0.6038], ["Ga", 0.8315, 0.6653, 0.6037], ["Ga", 0.8293, 0.1617, 0.604], ["N", 0.1633, 0.669, 0.5891], ["N", 0.333, 0.0013, 0.589], ["N", 0.1728, 0.1716, 0.5891], ["N", 0.331, 0.5036, 0.588], ["N", 0.5044, 0.8359, 0.5892], ["N", 0.5009, 0.3365, 0.59], ["N", 0.6663, 0.6669, 0.5894], ["N", 0.8346, 0.9997, 0.5898], ["N", 0.6676, 0.1665, 0.5891], ["N", 0.8307, 0.4996, 0.5892], ["N", 0.9985, 0.8365, 0.5907], ["N", 0.9962, 0.3313, 0.5901], ["Ga", 0.1656, 0.667, 0.5473], ["Ga", 0.3332, 0.0003, 0.5475], ["Ga", 0.1681, 0.1671, 0.5474], ["Ga", 0.3331, 0.5002, 0.5466], ["Ga", 0.5015, 0.8343, 0.5473], ["Ga", 0.5001, 0.3333, 0.5478], ["Ga", 0.6671, 0.6671, 0.5476], ["Ga", 0.8336, 0.0001, 0.5478], ["Ga", 0.6672, 0.1668, 0.5475], ["Ga", 0.8325, 0.4998, 0.5476], ["Ga", 0.9996, 0.8338, 0.5481], ["Ga", 0.9988, 0.3328, 0.5478], ["N", 0.0, 0.5, 0.5336], ["N", 0.1667, 0.8333, 0.5336], ["N", 0.0, 0.0, 0.5336], ["N", 0.1667, 0.3333, 0.5336], ["N", 0.3333, 0.6667, 0.5336], ["N", 0.3333, 0.1667, 0.5336], ["N", 0.5, 0.5, 0.5336], ["N", 0.6667, 0.8333, 0.5336], ["N", 0.5, 0.0, 0.5336], ["N", 0.6667, 0.3333, 0.5336], ["N", 0.8333, 0.6667, 0.5336], ["N", 0.8333, 0.1667, 0.5336], ["Ga", 0.0, 0.5, 0.4916], ["Ga", 0.1667, 0.8333, 0.4916], ["Ga", 0.0, 0.0, 0.4916], ["Ga", 0.1667, 0.3333, 0.4916], ["Ga", 0.3333, 0.6667, 0.4916], ["Ga", 0.3333, 0.1667, 0.4916], ["Ga", 0.5, 0.5, 0.4916], ["Ga", 0.6667, 0.8333, 0.4916], ["Ga", 0.5, 0.0, 0.4916], ["Ga", 0.6667, 0.3333, 0.4916], ["Ga", 0.8333, 0.6667, 0.4916], ["Ga", 0.8333, 0.1667, 0.4916], ["N", 0.1667, 0.6667, 0.4778], ["N", 0.3333, 1.0, 0.4778], ["N", 0.1667, 0.1667, 0.4778], ["N", 0.3333, 0.5, 0.4778], ["N", 0.5, 0.8333, 0.4778], ["N", 0.5, 0.3333, 0.4778], ["N", 0.6667, 0.6667, 0.4778], ["N", 0.8333, 1.0, 0.4778], ["N", 0.6667, 0.1667, 0.4778], ["N", 0.8333, 0.5, 0.4778], ["N", 0.0, 0.8333, 0.4778], ["N", 1.0, 0.3333, 0.4778], ["Ga", 0.1667, 0.6667, 0.4357], ["Ga", 0.3333, 1.0, 0.4357], ["Ga", 0.1667, 0.1667, 0.4357], ["Ga", 0.3333, 0.5, 0.4357], ["Ga", 0.5, 0.8333, 0.4357], ["Ga", 0.5, 0.3333, 0.4357], ["Ga", 0.6667, 0.6667, 0.4357], ["Ga", 0.8333, 1.0, 0.4357], ["Ga", 0.6667, 0.1667, 0.4357], ["Ga", 0.8333, 0.5, 0.4357], ["Ga", 0.0, 0.8333, 0.4357], ["Ga", 1.0, 0.3333, 0.4357], ["N", 0.0, 0.5, 0.422], ["N", 0.1667, 0.8333, 0.422], ["N", 0.0, 0.0, 0.422], ["N", 0.1667, 0.3333, 0.422], ["N", 0.3333, 0.6667, 0.422], ["N", 0.3333, 0.1667, 0.422], ["N", 0.5, 0.5, 0.422], ["N", 0.6667, 0.8333, 0.422], ["N", 0.5, 0.0, 0.422], ["N", 0.6667, 0.3333, 0.422], ["N", 0.8333, 0.6667, 0.422], ["N", 0.8333, 0.1667, 0.422], ["Ga", 0.0, 0.5, 0.3799], ["Ga", 0.1667, 0.8333, 0.3799], ["Ga", 0.0, 0.0, 0.3799], ["Ga", 0.1667, 0.3333, 0.3799], ["Ga", 0.3333, 0.6667, 0.3799], ["Ga", 0.3333, 0.1667, 0.3799], ["Ga", 0.5, 0.5, 0.3799], ["Ga", 0.6667, 0.8333, 0.3799], ["Ga", 0.5, 0.0, 0.3799], ["Ga", 0.6667, 0.3333, 0.3799], ["Ga", 0.8333, 0.6667, 0.3799], ["Ga", 0.8333, 0.1667, 0.3799], ["N", 0.1667, 0.6667, 0.3661], ["N", 0.3333, 1.0, 0.3661], ["N", 0.1667, 0.1667, 0.3661], ["N", 0.3333, 0.5, 0.3661], ["N", 0.5, 0.8333, 0.3661], ["N", 0.5, 0.3333, 0.3661], ["N", 0.6667, 0.6667, 0.3661], ["N", 0.8333, 1.0, 0.3661], ["N", 0.6667, 0.1667, 0.3661], ["N", 0.8333, 0.5, 0.3661], ["N", 0.0, 0.8333, 0.3661], ["N", 1.0, 0.3333, 0.3661], ["H", 0.3333, 1.0, 0.3442], ["H", 0.1667, 0.1667, 0.3442], ["H", 0.3333, 0.5, 0.3442], ["H", 0.5, 0.8333, 0.3442], ["H", 0.6667, 0.6667, 0.3442], ["H", 0.6667, 0.1667, 0.3442], ["H", 0.8333, 0.5, 0.3442], ["H", 0.0, 0.8333, 0.3442], ["H", 1.0, 0.3333, 0.3442], ["Ga", 0.0007, 0.4978, 0.9998], ["Ga", 0.166, 0.831, 0.0002], ["Ga", 0.0038, 0.0022, 0.0007], ["Ga", 0.165, 0.331, 0.0011], ["Ga", 0.3324, 0.6648, 0.9988], ["Ga", 0.3303, 0.1598, 0.9994], ["Ga", 0.5003, 0.5006, 0.9986], ["Ga", 0.6672, 0.8301, 0.0003], ["Ga", 0.4976, 0.9969, 0.9992], ["Ga", 0.6671, 0.3334, 0.0064], ["Ga", 0.8324, 0.6673, 0.9979], ["Ga", 0.8373, 0.1699, 0.0016], ["N", 0.1664, 0.6645, 0.0137], ["N", 0.3335, 0.9971, 0.0145], ["N", 0.1706, 0.1681, 0.0146], ["N", 0.3341, 0.4995, 0.0134], ["N", 0.5002, 0.8318, 0.0131], ["N", 0.4981, 0.3314, 0.0128], ["N", 0.6658, 0.6641, 0.0139], ["N", 0.8327, 0.9991, 0.0139], ["N", 0.6653, 0.1646, 0.0136], ["N", 0.8346, 0.5009, 0.0134], ["N", 0.9993, 0.8316, 0.0133], ["N", 0.0014, 0.3347, 0.0154], ["Ga", 0.1673, 0.6666, 0.0554], ["Ga", 0.3332, 0.9994, 0.0558], ["Ga", 0.1672, 0.167, 0.056], ["Ga", 0.3335, 0.5004, 0.0553], ["Ga", 0.4997, 0.8326, 0.0552], ["Ga", 0.4976, 0.3332, 0.0559], ["Ga", 0.6666, 0.6664, 0.0554], ["Ga", 0.8332, 0.9993, 0.0557], ["Ga", 0.6661, 0.1645, 0.0563], ["Ga", 0.8356, 0.5024, 0.0561], ["Ga", 1.0, 0.833, 0.0553], ["Ga", 0.0009, 0.3341, 0.0564], ["N", 0.0, 0.5, 0.0696], ["N", 0.1667, 0.8333, 0.0696], ["N", 0.0, 0.0, 0.0696], ["N", 0.1667, 0.3333, 0.0696], ["N", 0.3333, 0.6667, 0.0696], ["N", 0.3333, 0.1667, 0.0696], ["N", 0.5, 0.5, 0.0696], ["N", 0.6667, 0.8333, 0.0696], ["N", 0.5, 0.0, 0.0696], ["N", 0.6667, 0.3333, 0.0696], ["N", 0.8333, 0.6667, 0.0696], ["N", 0.8333, 0.1667, 0.0696], ["Ga", 0.0, 0.5, 0.1117], ["Ga", 0.1667, 0.8333, 0.1117], ["Ga", 0.0, 0.0, 0.1117], ["Ga", 0.1667, 0.3333, 0.1117], ["Ga", 0.3333, 0.6667, 0.1117], ["Ga", 0.3333, 0.1667, 0.1117], ["Ga", 0.5, 0.5, 0.1117], ["Ga", 0.6667, 0.8333, 0.1117], ["Ga", 0.5, 0.0, 0.1117], ["Ga", 0.6667, 0.3333, 0.1117], ["Ga", 0.8333, 0.6667, 0.1117], ["Ga", 0.8333, 0.1667, 0.1117], ["N", 0.1667, 0.6667, 0.1254], ["N", 0.3333, 1.0, 0.1254], ["N", 0.1667, 0.1667, 0.1254], ["N", 0.3333, 0.5, 0.1254], ["N", 0.5, 0.8333, 0.1254], ["N", 0.5, 0.3333, 0.1254], ["N", 0.6667, 0.6667, 0.1254], ["N", 0.8333, 1.0, 0.1254], ["N", 0.6667, 0.1667, 0.1254], ["N", 0.8333, 0.5, 0.1254], ["N", 0.0, 0.8333, 0.1254], ["N", 1.0, 0.3333, 0.1254], ["Ga", 0.1667, 0.6667, 0.1675], ["Ga", 0.3333, 1.0, 0.1675], ["Ga", 0.1667, 0.1667, 0.1675], ["Ga", 0.3333, 0.5, 0.1675], ["Ga", 0.5, 0.8333, 0.1675], ["Ga", 0.5, 0.3333, 0.1675], ["Ga", 0.6667, 0.6667, 0.1675], ["Ga", 0.8333, 1.0, 0.1675], ["Ga", 0.6667, 0.1667, 0.1675], ["Ga", 0.8333, 0.5, 0.1675], ["Ga", 0.0, 0.8333, 0.1675], ["Ga", 1.0, 0.3333, 0.1675], ["N", 0.0, 0.5, 0.1813], ["N", 0.1667, 0.8333, 0.1813], ["N", 0.0, 0.0, 0.1813], ["N", 0.1667, 0.3333, 0.1813], ["N", 0.3333, 0.6667, 0.1813], ["N", 0.3333, 0.1667, 0.1813], ["N", 0.5, 0.5, 0.1813], ["N", 0.6667, 0.8333, 0.1813], ["N", 0.5, 0.0, 0.1813], ["N", 0.6667, 0.3333, 0.1813], ["N", 0.8333, 0.6667, 0.1813], ["N", 0.8333, 0.1667, 0.1813], ["Ga", 0.0, 0.5, 0.2234], ["Ga", 0.1667, 0.8333, 0.2234], ["Ga", 0.0, 0.0, 0.2234], ["Ga", 0.1667, 0.3333, 0.2234], ["Ga", 0.3333, 0.6667, 0.2234], ["Ga", 0.3333, 0.1667, 0.2234], ["Ga", 0.5, 0.5, 0.2234], ["Ga", 0.6667, 0.8333, 0.2234], ["Ga", 0.5, 0.0, 0.2234], ["Ga", 0.6667, 0.3333, 0.2234], ["Ga", 0.8333, 0.6667, 0.2234], ["Ga", 0.8333, 0.1667, 0.2234], ["N", 0.1667, 0.6667, 0.2371], ["N", 0.3333, 1.0, 0.2371], ["N", 0.1667, 0.1667, 0.2371], ["N", 0.3333, 0.5, 0.2371], ["N", 0.5, 0.8333, 0.2371], ["N", 0.5, 0.3333, 0.2371], ["N", 0.6667, 0.6667, 0.2371], ["N", 0.8333, 1.0, 0.2371], ["N", 0.6667, 0.1667, 0.2371], ["N", 0.8333, 0.5, 0.2371], ["N", 0.0, 0.8333, 0.2371], ["N", 1.0, 0.3333, 0.2371], ["H", 0.3333, 1.0, 0.2591], ["H", 0.1667, 0.1667, 0.2591], ["H", 0.3333, 0.5, 0.2591], ["H", 0.5, 0.8333, 0.2591], ["H", 0.6667, 0.6667, 0.2591], ["H", 0.6667, 0.1667, 0.2591], ["H", 0.8333, 0.5, 0.2591], ["H", 0.0, 0.8333, 0.2591], ["H", 1.0, 0.3333, 0.2591], ["O", 0.7172, 0.078, 0.8542], ["O", 0.1734, 0.1974, 0.6897], ["Sc", 0.9077, 0.6472, 0.8056], ["O", 0.8336, 0.4409, 0.8047], ["O", 0.0008, 0.306, 0.6861], ["Sc", 0.5166, 0.6907, 0.7242], ["Sc", 0.8548, 0.2485, 0.8303], ["O", 0.9481, 0.2135, 0.9127], ["O", 0.1625, 0.6855, 0.6876], ["O", 0.9698, 0.9995, 0.7994], ["Sc", 0.1574, 0.6611, 0.9353], ["O", 0.2445, 0.6891, 0.7444], ["O", 0.809, 0.6551, 0.9597], ["O", 0.2494, 0.3095, 0.9093], ["Sc", 0.2091, 0.3746, 0.768], ["Sc", 0.1588, 0.4702, 0.8263], ["Al", 0.454, 0.6028, 0.874], ["Al", 0.0557, 0.2092, 0.6628], ["O", 0.6408, 0.9033, 0.808], ["O", 0.0452, 0.063, 0.642], ["O", 0.9739, 0.5001, 0.6421], ["O", 0.1538, 0.3325, 0.9616], ["O", 0.9778, 0.9952, 0.909], ["O", 0.1604, 0.8503, 0.8492], ["O", 0.1657, 0.8432, 0.6436], ["O", 0.1558, 0.6469, 0.8231], ["Al", 0.6469, 0.0722, 0.715], ["O", 0.1445, 0.1903, 0.7497], ["Sc", 0.8425, 0.0402, 0.8811], ["O", 0.4457, 0.2453, 0.7262], ["Sc", 0.7674, 0.8581, 0.7839], ["O", 0.4161, 0.8932, 0.8486], ["Sc", 0.9846, 0.6646, 0.6694], ["O", 0.0013, 0.8474, 0.6894], ["Sc", 0.1702, 0.55, 0.7138], ["O", 0.8178, 0.6514, 0.6434], ["Sc", 0.3246, 0.8299, 0.665], ["O", 0.8585, 0.1916, 0.9628], ["O", 0.6417, 0.201, 0.6915], ["Sc", 0.8747, 0.3166, 0.765], ["O", 0.4752, 0.64, 0.9116], ["Sc", 0.3745, 0.3409, 0.8325], ["O", 0.2772, 0.5039, 0.8629], ["Sc", 0.7162, 0.6831, 0.851], ["Al", 0.3228, 0.5237, 0.654], ["Al", 0.2718, 0.83, 0.8244], ["O", 0.2111, 0.1545, 0.8393], ["O", 0.8486, 0.4891, 0.6919], ["O", 0.3495, 0.8852, 0.7903], ["O", 0.553, 0.4657, 0.6934], ["O", 0.7384, 0.3792, 0.7502], ["Sc", 0.6408, 0.3185, 0.7889], ["O", 0.4837, 0.9876, 0.9596], ["O", 0.6002, 0.9314, 0.6915], ["Sc", 0.9922, 0.1851, 0.721], ["Sc", 0.0365, 0.6176, 0.8612], ["O", 0.7678, 0.7021, 0.8965], ["O", 0.8279, 0.141, 0.6449], ["O", 0.6977, 0.7366, 0.703], ["O", 0.3271, 0.6743, 0.6403], ["Al", 0.0323, 0.0613, 0.8347], ["O", 0.2595, 0.0211, 0.9117], ["O", 0.347, 0.8404, 0.9167], ["O", 0.4953, 0.5042, 0.9591], ["O", 0.9913, 0.1863, 0.8514], ["Sc", 0.3232, 0.4801, 0.9367], ["Sc", 0.6525, 0.6306, 0.6645], ["Al", 0.3837, 0.0666, 0.7246], ["Sc", 0.5551, 0.9636, 0.7772], ["O", 0.6859, 0.8286, 0.6439], ["O", 0.3169, 0.1247, 0.9608], ["O", 0.3776, 0.491, 0.7419], ["O", 0.51, 0.0309, 0.7392], ["O", 0.2941, 0.4311, 0.8061], ["O", 0.6996, 0.1695, 0.7924], ["Sc", 0.111, 0.3402, 0.8855], ["Sc", 0.8491, 0.0247, 0.9417], ["O", 0.9922, 0.4168, 0.8563], ["O", 0.4784, 0.2979, 0.8061], ["O", 0.3561, 0.1579, 0.6439], ["O", 0.0592, 0.3829, 0.7416], ["O", 0.7547, 0.695, 0.8047], ["Sc", 0.5129, 0.8364, 0.9335], ["Sc", 0.6597, 0.3804, 0.7121], ["O", 0.3571, 0.02, 0.6873], ["O", 0.1823, 0.8266, 0.9609], ["O", 0.5804, 0.7659, 0.8589], ["O", 0.489, 0.9949, 0.6418], ["Al", 0.0067, 0.3388, 0.9436], ["O", 0.5281, 0.5083, 0.8579], ["Sc", 0.8428, 0.3367, 0.6661], ["O", 0.901, 0.9123, 0.8556], ["Al", 0.5034, 0.1456, 0.6599], ["O", 0.3324, 0.6606, 0.9588], ["O", 0.084, 0.7218, 0.8988], ["O", 0.0075, 0.3259, 0.7982], ["Al", 0.5836, 0.9115, 0.8433], ["O", 0.138, 0.4794, 0.9175], ["O", 0.0059, 0.4888, 0.9605], ["Al", 0.7372, 0.9756, 0.6659], ["Sc", 0.1705, 0.0195, 0.6683], ["Sc", 0.3604, 0.3534, 0.7106], ["O", 0.0124, 0.0286, 0.9624], ["O", 0.9032, 0.911, 0.7444], ["Al", 0.2175, 0.8124, 0.7623], ["O", 0.4754, 0.5271, 0.6407], ["O", 0.8843, 0.6459, 0.8493], ["O", 0.6544, 0.2943, 0.6425], ["O", 0.3388, 0.5526, 0.6914], ["Al", 0.3266, 0.9772, 0.9442], ["Sc", 0.1701, 0.1269, 0.9312], ["Sc", 0.9652, 0.8299, 0.8889], ["O", 0.2329, 0.9621, 0.744], ["Al", 0.8737, 0.8703, 0.7073], ["O", 0.674, 0.8318, 0.96], ["Sc", 0.6698, 0.6571, 0.9358], ["Sc", 0.0824, 0.9913, 0.7654], ["O", 0.6027, 0.8281, 0.7546], ["Sc", 0.2888, 0.9078, 0.8829], ["O", 0.8019, 0.1476, 0.7362], ["O", 0.0631, 0.7854, 0.7803], ["O", 0.8824, 0.0214, 0.6902], ["O", 0.692, 0.9543, 0.9117], ["O", 0.1798, 0.3607, 0.6415]]}, "definitions": "The barrier for holes is the channel's valence edge less the insulator's, and that for electrons is the insulator's conduction edge less the channel's. By our own rule, the glass's valence edge passes over one filled level for every 20 anions, which in oxides usually puts it 0.2 to 0.7 eV under the highest, and with nitrogen can put it further. Its conduction edge passes over up to as many empty levels that are spread over fewer than ten atoms.", "run_times": ["r²SCAN and HSE06 on the channel's crystal (4 atoms): 11 s on 16 vCPUs (Intel Xeon).", "melt, quench and vibrations of the glass with PET-MAD, 6 runs (110 atoms): 3,512 to 3,776 s each on 4 vCPUs (AMD EPYC).", "r²SCAN relaxation of the glass in the DFT code, 6 runs (110 atoms): 151 to 468 s each on 16 vCPUs (AMD EPYC).", "levels of the glass in the DFT code, once with HSE06 and twice with dielectric-dependent PBE0, 6 runs (110 atoms): 297 to 659 s each on 16 vCPUs (AMD EPYC, Intel Xeon).", "melt and quench of the insulator on the channel with PET-MAD, 10 runs (292 atoms): 882 to 1,529 s each on 16 vCPUs (AMD EPYC, Intel Xeon).", "r²SCAN relaxation of the stack in the DFT code, 10 runs (382 atoms): 391 to 1,156 s each on 16 vCPUs (Intel Xeon)."]}